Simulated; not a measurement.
{"defect": "a vacancy of O", "passivant": "H and F", "place": "0.3 Å into the amorphous Si₄O₅N₂ from interface 1, Si(001) under Si₄O₅N₂", "stack": "Si₄O₅N₂ on Si(001)", "series": ["the passivants of one O vacancy (at O224, a vacancy of O) in a stack of Si₄O₅N₂ on Si(001), by the passivant"], "model": "The clean cell has 236 atoms and is 11.5 × 11.5 Å in the plane. It repeats 18 Å of Si and 11 Å of amorphous Si₄O₅N₂, with no vacuum. In the plane the Si has r²SCAN's lattice constant (a = 5.444 Å). The film is one small, fully bonded network of about 2.4 g/cm³, which stands in for the glass. The channel's atoms with one, two and three bonds to O or N number 4, 4 and 1 at interface 1, and 4, 5 and 3 at interface 2. The cell is one of 48 networks that were annealed by switching bonds under a model of springs, with six H atoms on chosen sorts of site. The learned potential PET-MAD relaxed the lowest, and r²SCAN chose among eight for a low energy, a clean gap, a small field in the channel and a usual density. The cell was aged until 47 anneals and pushes with PET-MAD proposed nothing that r²SCAN put 0.01 eV lower. r²SCAN then relaxed its atoms and its period. A real interface has many local structures, and this is only one.", "method": "Plane-wave PAW DFT in our DFT code, with waves that fade out about a cutoff of 510 eV and end at 561, the one k-point (¼, ¼, ¼) and 0.01 eV of Gaussian smearing. The meta-GGA r²SCAN and the screened hybrid HSE06 each relaxed all the atoms, at a fixed lattice. The learned potential PET-MAD, which knows no charge, relaxed 46 starts of the bare defect and 52 with the passivant, and proposed their forms. Rough neutral single points, and then the relaxed states' orbitals, suggested which charges could be stable with the Fermi level between about -1.6 and 2.7 eV on HSE06's scale below. No charge past ±4 was tried, nor past ±2 in a cell that differs from the clean one only by an O atom or an added H. r²SCAN relaxed the likeliest forms, and any that were built by rule, with the charge +2, +1 or 0 when bare and +2, +1 or 0 with the passivant. In each charge that the bare defect or the passivated one held, it also relaxed any new form among the lowest two that another learned potential found from those forms and 32 or more distortions. For the bare and the passivated defect that search had two rounds, whose starts and forms are counted together, repeats included. The second had more and other distortions, and handed up to twice as many forms to r²SCAN. HSE06 relaxed the lowest of them, and further starts. Each charge's lowest state was then solved again with a free spin and a search for lower electronic states. A charge counts only if it stays at the defect, and its periodic images are removed by this study's own solution of Komsa and Pasquarello's model for layered dielectrics. The single points are only of the charges that HSE06 holds. So small a cell can't show a shallow level. A layer's band edges are calculated apart, in the same functional on a k-mesh, and lined up by the potential at its inner atoms. They are the bulk material's, and lack a thin layer's confinement, though a monolayer's are those of the lone sheet. A crystal's have r²SCAN's shift from spin–orbit coupling, which nothing else has, and a glass's lie in the tails of its bands. No energy has vibrations or temperature.", "known_errors": "Against 10 measured activation energies of H₂'s reaction with dangling bonds and of the H's loss, with zero-point terms, HSE06 was 0.35 eV off on average (16% of their size). That missed our marks, but beat predicting no change between like cases. The others' mean misses were: HISS 0.36 eV (17%), r²SCAN 0.39 eV (18%). At the Si and Ge of a channel, its barriers counted from H₂ in the gas were on average 0.33 eV too low (21%), and its energies to free an H atom 0.48 eV too high (18%). Some of the measured barriers count from H₂ dissolved in the oxide, which could move that first error by 0.1 eV (6%) either way. Those are all in Si, SiGe, SiC or SiO₂, and no other material's, passivant's or step's energy was checked. r²SCAN's anharmonic X–H stretches were on average 2.6% from 12 measured ones, some of them on free surfaces. That failed our check, as it did no better between like cases than predicting no change. Against 10 measured levels of dangling bonds at Si and SiC under SiO₂, HSE06 was 0.58 eV off on average (28% of the gap). That failed our check, as it did no better between like cases than predicting no change. On Si its +1/0 levels were on average 0.31 eV too low (28%), and its 0/−1 levels 0.13 eV too high (12%). On SiC those of a C adatom over a second-layer C, which may not be the measured centre, were 2.01 eV too high (62%). Against 46 measured levels of main-group defects in bulk crystals, placed in the middle of such stacks' channels, HSE06 gave a value for 43, and was 0.13 eV off on average (7% of the gap). That missed our marks, but beat predicting no change between like cases. Against 24 measured levels of transition metals placed likewise, HSE06 was 0.18 eV off on average (13% of the gap). That passed our check. Against 9 measured levels in insulators, which are less surely assigned, HSE06 gave a value for 7, and was 0.54 eV off on average (8% of the insulator's calculated gap), mostly too low. That missed our marks, but beat predicting no change between like cases. Against 36 measured valence offsets at insulators, HSE06 was 0.73 eV off on average (36% of their size), mostly too low. That missed our marks, but beat predicting no change between like cases. HSE06's isotropic hyperfine couplings were a median of 22% from 9 measured ones. That missed our marks, but beat predicting no change between like cases. A 4×4 k-mesh moved r²SCAN's formation energies of seven defects by up to 0.03 eV (about 1%) in a stack on Si that is 12 Å wide, and a Si vacancy's by 0.18 eV (about 5%) in one of 11 Å. The search for forms had one round unless the method says two, and it can miss a lower one, above all in a glass. After one round, a harder search put some charge over 0.1 eV lower in r²SCAN in 18 of 70 random defects, by 0.55 eV on average (19% of those formation energies) and up to 1.3. After two, a third round did so in 8 of 50 others, by 0.47 eV on average (23% of those formation energies) and up to 1.0. A state with fewer than two unpaired electrons had our DFT code's light search for lower electronic states, and its standard one lowered none of 180 such states. In 139 defects, VASP's r²SCAN levels on the same structures differed by 0.02 eV on average (0.8% of the first layer's HSE06 gap). In 73 cases drawn at random, a wider search from another seed found a passivated form over 0.1 eV lower in r²SCAN for 21, by up to 3.44 eV (74% of its binding energy). In 69 cases, VASP's r²SCAN binding energy on the same structures differed by 0.03 eV on average (0.5%).", "notes": ["Bare: Other charges were tried only in r²SCAN, which gave none that HSE06 took up. This cell can't show a shallow level.", "Bare: The defect may have further levels in its own layer's wider gap, since a charge whose orbital lies in the bands of Si can't be kept on it here.", "With the passivant: The defect may have further levels in its own layer's wider gap, since a charge whose orbital lies in the bands of Si can't be kept on it here.", "With the passivant: In charge +1 it lies 1.4 Å into the amorphous Si₄O₅N₂ from interface 1, Si(001) under Si₄O₅N₂.", "With the passivant: In charge 0 it lies 1.5 Å into the amorphous Si₄O₅N₂ from interface 1, Si(001) under Si₄O₅N₂.", "With the passivant: At a level outside the gap of Si, one of the two charges would in time give its carrier to those bands. It stays at the defect here, since this thin cell's gap is wider or its own atoms hold it."], "conventions": "Edges, levels and orbitals count from each functional's own valence edge of Si, where that layer comes nearest to the bare defect. A built-in field makes that edge vary with depth, which moves any energy that changes the charge. A binding energy is what it takes to remove the passivant, and a reaction energy is negative where passivation gives energy off. An energy at an edge or at mid-gap has the Fermi level there in Si, and each defect in its lowest held charge. Atoms keep their numbers in the clean stack, added ones follow those, and z runs across the layers. Each near atom is at its periodic image nearest the defect, so a bond may cross the cell's edge. An IAO charge is an atom's charge in our DFT code's intrinsic atomic orbitals.", "band_edges_eV": {"HSE06": {"Si": {"valence": 0.0, "conduction": 1.13}, "amorphous Si₄O₅N₂": {"valence": -2.48, "conduction": 3.52}}, "HISS": {"Si": {"valence": 0.0, "conduction": 1.41}, "amorphous Si₄O₅N₂": {"valence": -2.81, "conduction": 4.05}}, "TASK": {"Si": {"valence": 0.0, "conduction": 1.0}, "amorphous Si₄O₅N₂": {"valence": -2.36, "conduction": 4.26}}, "r²SCAN": {"Si": {"valence": 0.0, "conduction": 0.76}, "amorphous Si₄O₅N₂": {"valence": -2.09, "conduction": 2.95}}, "G₀W₀ from HSE06, in the bulk crystal, on HSE06's scale, with no like correction to the defect's levels": {"known_error": "G₀W₀'s edges aren't shown to be better than the hybrids'. It has no vertex terms or vibrations, its gap of Si is 1.41 eV, or 26% over the 1.12 measured at room temperature, and a start from r²SCAN made seven crystals' gaps 6 to 15% narrower.", "Si": {"valence": -0.55, "conduction": 0.86}}}, "binding_energy_eV": {"against a free H atom and a free F atom": {"with both in charge 0": {"HSE06": 7.71, "HISS": 7.99, "r²SCAN": 7.97}, "at the valence edge": {"HSE06": 7.71, "HISS": 7.99, "r²SCAN": 7.97}, "at mid-gap": {"HSE06": 7.71, "HISS": 7.99, "r²SCAN": 7.97}, "at the conduction edge": {"HSE06": 7.71, "HISS": 7.99, "r²SCAN": 7.97}}}, "reaction_energy_at_mid-gap_eV": {"exchanging atoms with H₂ molecules and F₂ molecules": {"HSE06": -4.67, "HISS": -5.08, "r²SCAN": -4.78}, "from HF": {"HSE06": -1.76, "HISS": -2.04, "r²SCAN": -1.97}}, "effect on the gap of Si": {"bare, it is neutral across the gap; with the passivant, it is neutral across the gap": ["HSE06", "HISS", "TASK", "r²SCAN"]}, "lowest_held_charges_as_the_Fermi_level_rises_through_that_gap": {"bare": {"HSE06": ["0"], "HISS": ["0"], "TASK": ["0"], "r²SCAN": ["0"]}, "passivated": {"HSE06": ["0"], "HISS": ["0"], "TASK": ["0"], "r²SCAN": ["0"]}}, "charge_transition_levels_eV": {"bare": "No deep level was found.", "passivated": {"+2/+1, which are never the lowest together in HSE06": {"TASK": -0.56}, "+2/0": {"HSE06": -0.75, "HISS": -0.66, "TASK": -1.06}, "+1/0, which are never the lowest together in HSE06": {"HSE06": -1.24, "HISS": -1.11, "TASK": -1.56, "r²SCAN": -1.35}}}, "agreement_of_the_functionals": {"spread_of_the_binding_energy_at_mid-gap": "0.28 eV, or 4% of HSE06's binding energy", "all_give_the_reaction_with_the_elements_one_sign": true}, "bare_at_mid-gap_in_HSE06": [{"charge": "0", "net_spin_moment_mu_B": 0, "atoms": [{"atom": "Si169", "bonds_angstrom": {"O223": 1.653, "O206": 1.688, "N129": 1.821, "Si110": 2.52}, "bond_angles_degrees": [97.5, 97.8, 100.4, 113.4, 116.9, 130.8], "iao_charge": 1.37, "iao_charge_in_the_clean_stack": 1.75}, {"atom": "Si110", "bonds_angstrom": {"Si101": 2.378, "Si102": 2.41, "Si169": 2.52, "Si109": 2.568}, "bond_angles_degrees": [98.8, 100.9, 103.8, 109.2, 120.0, 121.4], "iao_charge": -0.11, "iao_charge_in_the_clean_stack": 0.55}], "distances_across_the_defect_angstrom": {"Si169–Si110": 2.52}, "new_bonds_angstrom": {"Si110–Si169": 2.52}, "largest_move_of_a_host_atom_angstrom": {"within 5 Å": 0.32, "beyond": 0.16}, "included_correction_for_periodic_images_eV": 0.0}], "passivated_in_HSE06": [{"charge": "+2", "net_spin_moment_mu_B": 0, "atoms": [{"atom": "H237", "bonds_angstrom": {"Si110": 1.49}, "iao_charge": -0.06}, {"atom": "F238", "bonds_angstrom": {"Si169": 1.569}, "iao_charge": -0.53}, {"atom": "Si169", "bonds_angstrom": {"F238": 1.569, "O223": 1.646, "O206": 1.65, "N129": 1.76}, "bond_angles_degrees": [101.5, 103.4, 106.5, 106.7, 116.1, 121.6], "iao_charge": 1.81, "iao_charge_in_the_clean_stack": 1.75}, {"atom": "Si110", "bonds_angstrom": {"H237": 1.49, "Si102": 2.26, "Si101": 2.296}, "bond_angles_degrees": [114.7, 115.3, 127.4], "iao_charge": 0.34, "iao_charge_in_the_clean_stack": 0.55}, {"atom": "Si109", "bonds_angstrom": {"O222": 1.613, "H119": 1.675, "Si105": 2.357, "Si100": 2.385}, "bond_angles_degrees": [93.9, 97.4, 99.4, 111.3, 116.7, 127.9], "iao_charge": 0.79, "iao_charge_in_the_clean_stack": 0.55}], "distances_across_the_defect_angstrom": {"Si169–Si110": 4.18}, "new_bonds_angstrom": {"Si109–H119": 1.67, "Si110–H237": 1.49, "Si169–F238": 1.57}, "broken_bonds_angstrom": {"Si109–Si110": 3.67}, "largest_move_of_a_host_atom_angstrom": {"within 5 Å": 1.01, "beyond": 0.12}, "localised_orbitals": [{"eV": -0.06, "spin": "both", "filling": 0.0, "share_on_the_near_atoms": 0.53, "largest_shares": {"Si110": 0.31, "H237": 0.07, "Si95": 0.06, "Si86": 0.06}}], "included_correction_for_periodic_images_eV": 0.14}, {"charge": "+1", "net_spin_moment_mu_B": 1, "atoms": [{"atom": "H237", "bonds_angstrom": {"Si110": 1.49}, "iao_charge": -0.07}, {"atom": "F238", "bonds_angstrom": {"Si169": 1.573}, "iao_charge": -0.53}, {"atom": "Si169", "bonds_angstrom": {"F238": 1.573, "O223": 1.642, "O206": 1.651, "N129": 1.76}, "bond_angles_degrees": [102.1, 102.5, 105.7, 106.1, 117.3, 121.8], "iao_charge": 1.81, "iao_charge_in_the_clean_stack": 1.75}, {"atom": "Si110", "bonds_angstrom": {"H237": 1.49, "Si102": 2.315, "Si101": 2.316}, "bond_angles_degrees": [110.9, 112.2, 116.4], "iao_charge": 0.08, "iao_charge_in_the_clean_stack": 0.55}, {"atom": "Si109", "bonds_angstrom": {"O222": 1.617, "H119": 1.687, "Si105": 2.357, "Si100": 2.383}, "bond_angles_degrees": [94.1, 96.9, 99.1, 111.6, 117.0, 127.5], "iao_charge": 0.79, "iao_charge_in_the_clean_stack": 0.55}], "distances_across_the_defect_angstrom": {"Si169–Si110": 3.72}, "new_bonds_angstrom": {"Si109–H119": 1.69, "Si110–H237": 1.49, "Si169–F238": 1.57}, "broken_bonds_angstrom": {"Si109–Si110": 4.01}, "largest_move_of_a_host_atom_angstrom": {"within 5 Å": 0.99, "beyond": 0.13}, "hirshfeld_spins": {"Si110": 0.55}, "hyperfine_couplings_MHz": [{"atom": "Si110", "isotope": "Si-29", "isotropic": -263.2, "principal_values": [-399.2, -195.6, -195.0]}, {"atom": "Si95", "isotope": "Si-29", "isotropic": -36.1, "principal_values": [-44.3, -32.6, -31.3]}, {"atom": "Si92", "isotope": "Si-29", "isotropic": -31.0, "principal_values": [-41.9, -26.4, -24.8]}, {"atom": "H237", "isotope": "H-1", "isotropic": -21.8, "principal_values": [-31.0, -19.8, -14.7]}], "localised_orbitals": [{"eV": 0.64, "spin": "down", "filling": 0.0, "share_on_the_near_atoms": 0.5, "largest_shares": {"Si112": 0.09, "Si109": 0.06, "H237": 0.05}}], "included_correction_for_periodic_images_eV": 0.05}, {"charge": "0", "net_spin_moment_mu_B": 0, "atoms": [{"atom": "H237", "bonds_angstrom": {"Si110": 1.474}, "iao_charge": -0.09}, {"atom": "F238", "bonds_angstrom": {"Si169": 1.576}, "iao_charge": -0.54}, {"atom": "Si169", "bonds_angstrom": {"F238": 1.576, "O223": 1.64, "O206": 1.656, "N129": 1.754}, "bond_angles_degrees": [101.7, 102.2, 105.8, 105.8, 118.2, 121.7], "iao_charge": 1.81, "iao_charge_in_the_clean_stack": 1.75}, {"atom": "Si110", "bonds_angstrom": {"H237": 1.474, "Si101": 2.348, "Si102": 2.366, "Si109": 2.435}, "bond_angles_degrees": [107.0, 107.8, 109.4, 109.7, 110.4, 112.4], "iao_charge": 0.09, "iao_charge_in_the_clean_stack": 0.55}], "distances_across_the_defect_angstrom": {"Si169–Si110": 4.06}, "new_bonds_angstrom": {"Si110–H237": 1.47, "Si169–F238": 1.58}, "largest_move_of_a_host_atom_angstrom": {"within 5 Å": 0.86, "beyond": 0.14}, "included_correction_for_periodic_images_eV": 0.0, "near_atoms_angstrom": {"Si169": [0.2, 0.63, 1.01], "H237": [-0.31, -0.66, -1.23], "O206": [-0.56, -0.83, 1.11], "O223": [1.45, 0.78, -0.03], "N129": [-0.69, 2.12, 0.74], "F238": [0.83, 0.76, 2.45], "Si110": [-0.13, -1.23, -2.57], "Si176": [-1.44, -2.24, 1.34], "Si160": [2.54, 2.01, 0.01], "O231": [-2.32, -2.53, 0.01], "Si171": [-2.06, 2.32, 1.78], "N131": [-3.64, -0.31, -1.03], "Si102": [1.87, -0.51, -3.61], "O215": [3.51, 1.74, 1.28], "O212": [-1.49, 2.5, 3.29], "Si101": [-1.97, -0.6, -3.89], "Si109": [-0.15, -3.67, -2.46], "H148": [1.02, 4.12, 2.61], "O194": [1.34, 0.11, 4.95], "O190": [3.74, -0.54, 3.93], "Si155": [-0.9, 2.97, 4.75]}}], "hydrogen's_vibrations_in_r²SCAN": {"charge": "0", "stretches_with_only_that_bond's_atoms_moving_per_cm": [{"bond": "Si110–H237", "length_angstrom": 1.475, "with_H": {"harmonic": 2282, "anharmonic_fundamental": 2223}, "with_D": {"harmonic": 1642, "anharmonic_fundamental": 1611}}]}, "higher_forms_with_the_passivant": {"charge +1": {"r²SCAN": [{"eV_higher": 0.05, "net_spin_moment_mu_B": 1, "new_bonds_angstrom": {"Si109–H119": 1.64, "Si110–H237": 1.53, "Si169–F238": 1.58}, "broken_bonds_angstrom": {"Si109–Si110": 4.44}}]}, "charge 0": {"r²SCAN": [{"eV_higher": 0.37, "net_spin_moment_mu_B": 0, "new_bonds_angstrom": {"Si110–H237": 1.48, "Si169–F238": 1.6}}, {"eV_higher": 0.53, "net_spin_moment_mu_B": 0, "new_bonds_angstrom": {"Si110–F238": 1.62, "Si169–H237": 1.47}}]}}, "charges_tried_and_not_held_with_the_passivant": {"r²SCAN": {"+2": "a hole lay in the stack's own filled states, wholly or in part"}}, "run_times": ["r²SCAN relaxation in our DFT code, 9 runs (235 to 236 atoms): 60 to 543 s each on 16 vCPUs (AMD EPYC, AMD EPYC 9755, Intel Xeon).", "search of the defect's forms with the learned potential PET-MAD, 4 runs (235 to 237 atoms): 253 to 432 s each on 16 vCPUs (AMD EPYC, Intel Xeon).", "r²SCAN single point with a search for lower states in our DFT code, 2 runs (235 to 236 atoms): 93 to 193 s each on 16 vCPUs (AMD EPYC, Intel Xeon).", "r²SCAN rough single points on the proposed forms in our DFT code, 6 runs (235 to 237 atoms): 35 to 132 s each on 16 vCPUs (AMD EPYC, Intel Xeon, Intel Xeon Platinum 8375C).", "relaxations with a learned potential, and not DFT, 6 runs (235 to 237 atoms): 4 to 9 s each on one shared H100.", "HSE06 relaxation in our DFT code, 2 runs (235 to 236 atoms): 245 to 352 s each on 16 vCPUs (AMD EPYC, Intel Xeon).", "HSE06 single point with a search for lower states in our DFT code (236 atoms): 29 s on one H200.", "HSE06 single point with a search for lower states in our DFT code (235 atoms): 1,079 s on 32 vCPUs (AMD EPYC 9755).", "HISS single point with a search for lower states in our DFT code (235 atoms): 490 s on 32 vCPUs (AMD EPYC).", "HISS single point with a search for lower states in our DFT code (236 atoms): 48 s on one H200.", "TASK single point with a search for lower states in our DFT code, 2 runs (235 to 236 atoms): 90 to 304 s each on 16 vCPUs (AMD EPYC, AMD EPYC 9755).", "r²SCAN relaxation in our DFT code, 17 runs (237 atoms): 11 to 25 s each on one H100.", "r²SCAN single point with a search for lower states in our DFT code, 4 runs (237 atoms): 12 to 22 s each on one H100.", "HSE06 relaxation in our DFT code, 3 runs (237 atoms): 16 to 26 s each on one H100.", "HSE06 single point with a search for lower states in our DFT code, 3 runs (237 atoms): 32 to 55 s each on one H100.", "HISS single point with a search for lower states in our DFT code, 3 runs (237 atoms): 44 to 55 s each on one H100.", "TASK single point with a search for lower states in our DFT code, 3 runs (237 atoms): 13 to 31 s each on one H100.", "r²SCAN displacements of hydrogen in our DFT code (237 atoms): 210 s on 16 vCPUs (AMD EPYC)."]}